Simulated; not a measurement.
{"formula": "BaFe2C2", "space_group": "I4/mmm", "property": "optical response and colour of a metal", "method": {"name": "r²SCAN", "program": "dft", "known_error": "In our tests on 21 metals, its reflectance near 633 nm missed the measured one by 4 percentage points in the median, but by 19 to 28 in copper, TiN and AuAl₂, and in an earlier test by 38 in VN."}, "notes": ["The spectrum is that of independent particles, without local fields or spin–orbit coupling. The free electrons' damping isn't calculated, but taken as 0.1 eV. The transitions between bands are smeared by 0.1 eV, and their lifetimes, which would smooth peaks and dips, are left out.", "A reflectance is a flat surface's at normal incidence, and the colour is that of its mirror reflection in daylight. They and ε are means over polarisations. The film is free-standing and has that mean ε, and the sunlight is AM1.5G. The sphere is far smaller than the wavelength, and a value for a range is a mean over photon energy.", "These are the figures of the magnetic order that is given, and can change much with that order. The plasma energy and colour can be far off if the moments are false.", "The lowest plasmon is taken as the first energy at which ε₁ rises through zero with an ε₂ under 2, or under 5 if that zero is sharp. The strongest peak of energy loss can lie far higher. Over 8 eV ε₁ often grazes zero, so the plasmon can be many eV wide, and another zero could have counted. Its energy hasn't been tested against measurement.", "The remaining notes are on the crystal's structure and ground state.", "r²SCAN puts the magnetic metals Cr, Fe and Co too low in energy beside many of their compounds, so one that has been made can seem unstable, most of all where that element is among its competing phases.", "r²SCAN can give a metal moments that are too large, or that the real one lacks, and can choose the wrong order."], "values": {"unscreened_plasma_energy_of_free_electrons_eV": 2.06, "least_unscreened_plasma_energy_over_polarisations_eV": 1.7, "polarisation_of_plasmon_and_onset": "across c", "lowest_plasmon_eV": 11.57, "interband_onset_eV": null, "reflectance_percent": {"450 nm": 31, "550 nm": 42, "633 nm": 52, "650 nm": 53}, "permittivity_at_633_nm": {"ε1": -3.1, "ε2": 14}, "interband_ε2": {"0.5 eV": 36, "0.75 eV": 29, "1 eV": 23, "1.25 eV": 18, "1.5 eV": 18, "2 eV": 13, "3 eV": 6.9, "5 eV": 7.5}, "plasmonic_quality_−ε1/ε2_at_633_nm": 0.22, "colour_CIELAB": {"L*": 72, "a*": 3, "b*": 14, "C*": 15}, "sunlight_absorbed_by_an_opaque_piece_percent": 54, "daylight_through_a_10_nm_film_percent": 41, "width_of_hyperbolic_range_eV": 0.0, "absorption_of_a_small_sphere_in_water_um2_per_um3": {"400 to 700 nm": 22, "700 to 1350 nm": 6.4}, "mean_interband_ε2_from_800_to_2500_nm": 24}, "structure": {"cell": {"a": 3.548, "c": 11.241}, "sites": [["Ba", "2a", 0, 0, 0], ["Fe", "4d", 0, 0.5, 0.25], ["C", "4e", 0, 0, 0.3182]], "relaxed_in": "r²SCAN", "starting_structure": "a calculated one, made by putting other elements into a structure from the Materials Project or the Crystallography Open Database and relaxing it with the learned potential PET-OMat"}, "ground_state": {"method": "r²SCAN", "program": "dft", "energy_above_hull_meV_per_atom": 161, "magnetic_order": "antiferromagnetic"}, "notes_on_the_results": {"notes": ["The free electrons' plasma energy is 2.06 eV (2.2 across c and 1.7 along c). The plasmon is given for light polarised across c, where the crystal conducts best. That polarisation's ε₁ first rises through zero at 0.36 eV, but with an ε₂ of 51 that is too damped to count as a plasmon. The lowest zero that is sharp, or has little loss, is the plasmon at 11.57 eV.", "Up to 8 eV, the mean ε₂ of the transitions between bands has local peaks of 9.6 at 4.6 eV and 6.0 at 7.4 eV. For light polarised across c, the ε₂ of the transitions between bands is already over 1 at 0.3 eV, the lowest energy that is looked at, so no onset is given. A clear window, in which it stays under 1 just above the plasmon, is looked for only where the plasmon lies under 5 eV.", "At 633 nm, by axis, ε is −5.9 + 16i across c and 2.7 + 10i along c. Depending on the polarisation, it reflects 59% across c and 39% along c, a contrast of 20 points.", "Between 0.5 and 5 eV, a small sphere of it in water absorbs with its most prominent peak at 3.08 eV, where its cross-section for each volume is 27 μm² per μm³ and ε is 1.9 + 7.2i for the polarisation that absorbs most. By 5 eV that cross-section has risen further, to 46. The sphere's plasmon needs ε₁ near −3.5 and a small ε₂.", "From 4.71 eV to 7.00 eV, ε₁ is negative for one polarisation and positive for another, and that is the widest of several such stretches. But to count as hyperbolic it has to be larger in size than ε₂ in both, and no such range is 0.05 eV wide. Within that stretch it comes nearest at 6.28 eV, where ε is −1.5 + 5.4i across c and 3.5 + 6.4i along c."]}, "run_times": {"this_property": ["r²SCAN single point with independent-particle optics (10 atoms, 588 k-points, 147-point k-mesh for the optics, 127 bands, k·p interpolation between the k-points, spin-polarised): 1.8 min on 4 vCPUs (AMD EPYC)."]}}